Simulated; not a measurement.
{"formula": "MgCd7Te8", "space_group": "F-43m", "property": "point defect", "of": {"defect": "Te on Cd's site", "site": ["Cd", "4b", 0.5, 0.5, 0.5]}, "method": {"name": "HSE06 supercell at one k-point, with the atoms held where r²SCAN+rVV10 left them after a search in PBEsol, and corrected for its size", "program": "VASP 6.6.1, with our DFT code for the band gap and the permittivities, and pydefect 0.10.1 for the correction", "known_error": "This sort of defect wasn't checked systematically, but donors' levels deeper than 0.1 eV were 0.3 eV from measured ones on average, and anion vacancies' 0.5 eV."}, "notes": ["The remaining notes are on the crystal's structure and ground state.", "The gap in r²SCAN+rVV10 is typically 20 to 30% too narrow, by our tests.", "With spin–orbit coupling a gap in r²SCAN+rVV10 is usually too narrow, so it needn't be nearer the real one than the gap without."], "caution": "Some of these results are doubtful; see the notes after them.", "values": {"host_band_gap_eV": 1.76, "stable_charges": [2, 1, 0, -2], "further_charges_may_be_stable": true, "transition_levels": [{"charges": "+2/+1", "above_valence_band_eV": 0.25, "below_conduction_band_eV": 1.51}, {"charges": "+1/0", "above_valence_band_eV": 0.57, "below_conduction_band_eV": 1.19}, {"charges": "0/-2", "above_valence_band_eV": 1.53, "below_conduction_band_eV": 0.23}]}, "structure": {"cell": {"a": 13.013}, "sites": [["Mg", "4a", 0, 0, 0], ["Cd", "4b", 0.5, 0.5, 0.5], ["Cd", "24g", 0.0007, 0.25, 0.25], ["Te", "16e", 0.1236, 0.1236, 0.1236], ["Te", "16e", 0.625, 0.625, 0.625]], "relaxed_in": "r²SCAN+rVV10", "starting_structure": "an ordered model of a disordered alloy, made by putting other elements into a structure from the Materials Project or the Crystallography Open Database and relaxing it with the learned potential PET-OMat"}, "ground_state": {"method": "r²SCAN+rVV10", "program": "our DFT code", "energy_above_hull_meV_per_atom": 1, "magnetic_order": "none"}, "notes_on_the_results": {"notes": ["Charges from +4 to −2 were calculated, in a supercell of 64 atoms whose images lie 13.0 Å apart. There, at one mean-value k-point, away from Γ, VASP relaxed 28 defect structures with PBEsol, and then, with r²SCAN+rVV10, the best at each charge that the defect held. A relaxation stops, often at its first step in the second functional, once it is predicted to gain under 4 meV more in the first or 8 meV in the second, and that gain is counted. One that runs out of steps may have up to 50 meV left. The size correction (after Kumagai and Oba) uses a static permittivity of 9.9. Of two sites it is on the one that is lowest at a charge of +4, by 0.07 eV in PBEsol. Its other charges were started only there, and on another site its levels may differ.", "VASP then ran HSE06 on five of the defect's structures and on the perfect cell, with the atoms held. Those are the states that were stable in r²SCAN or might become so, and the hybrid hasn't tested any other charge. The valence-band top is the perfect cell's highest level, moved by r²SCAN's step from its k-point to the true top, and the gap of 1.8 eV is HSE06's by our DFT code. These values leave out spin–orbit coupling, which narrows the ground state's gap by 0.26 eV.", "As the Fermi level rises through the gap, the defect's charge goes from +2 to +1, then 0, then −2. (+2/+1) lies 0.25 eV above the valence-band top and 1.51 eV below the conduction-band bottom. (+1/0) lies 0.57 eV above the valence-band top and 1.19 eV below the conduction-band bottom. (0/−2) lies 1.53 eV above the valence-band top and 0.23 eV below the conduction-band bottom. It takes more than one electron at once, but there the charge −1 lies 0.04 eV higher, so near that a negative U isn't shown.", "Counting from the valence-band top, the study from r²SCAN+rVV10's energies, in the same gap, has (+2/+1) at 0.19 eV; (+1/0) at 0.60 eV; (0/−1) at 1.39 eV; (−1/−2) at 1.43 eV.", "At a charge of +2, it has 4 Te at 2.89 to 2.98 Å, where Cd had 4 Te at 2.82 Å. At a charge of +1, with one unpaired electron and 84% of the atoms' spin on two Te, it has 4 Te at 2.94 to 3.38 Å, where Cd had 4 Te at 2.82 Å, and lies 0.7 Å off the site. At a charge of 0, it has 3 Te at 2.93 Å, where Cd had 4 Te at 2.82 Å, and lies 1.1 Å off the site. At a charge of −2, it has 2 Te at 2.90 to 3.11 Å and 2 Cd at 2.93 Å, where Cd had 4 Te at 2.82 Å, and lies 1.8 Å off the site, and one Te atom has moved 1.5 Å away from the defect's site.", "That near the valence-band top, and at so high a charge, (+2/+1) may not lie in the gap at all, given the error of the correction for the cell's size. That near the conduction-band bottom, and at so high a charge, (0/−2) may not lie in the gap at all, given the error of the correction for the cell's size.", "Places off the site weren't searched at a charge of +4, and so small an ion may lie lower at one. Only the nearest neighbours are listed, so longer bonds may be left out.", "The remaining notes are on the crystal's structure and ground state.", "The ground state's band edges weren't searched for again with spin–orbit coupling, so its gap with that may be too wide."]}, "run_times": {"this_property": ["Our DFT code, r²SCAN single point, 2 runs (16 atoms): 9 s (16 k-points) and 15 s (4×4×4 k-mesh) on 4 vCPUs (AMD EPYC).", "Our DFT code, r²SCAN single point with band energies, 3 runs (16 atoms): from 10 s (16 k-points, bands at 2 k-points) to 31 s (16 k-points, bands at 22 k-points) on 4 vCPUs, summing to 62 s.", "Our DFT code, HSE06 single point (16 atoms, 3×3×3 k-mesh): 90 s on 16 vCPUs (AMD EPYC).", "Our DFT code, r²SCAN DFPT Γ-point phonons, permittivity and Born charges with their ground state (16 atoms, 4×4×4 k-mesh, 4×4×4 k-mesh for the density and further k-points of its own for the field's response): 2.1 min on 16 vCPUs (AMD EPYC).", "pydefect, finite-size charge corrections, 30 runs: 2 to 6 s each on 4 vCPUs (AMD EPYC), summing to 87 s.", "Its runs, timed or not, include those on the perfect crystal, and the semilocal search for the defect's structures."]}}